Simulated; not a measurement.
{"formula": "CoPSe", "space_group": "Pmn2_1", "property": "band gap", "method": {"name": "HSE06, without phonons or spin–orbit coupling, but for the values that name the coupling", "program": "dft", "known_error": "In our tests on eight compounds of Cr, Fe, Co or Ni without moments, HSE06's gap was always wider than the measured one, by 0.5 to 2.3 eV, about as much as it lay above plain r²SCAN's."}, "notes": ["If this gap lies between the filled and the empty d levels of Co, HSE06 may overstate it, since in pyrite it sets such levels over 1 eV farther apart than GW does (Zhang and Jiang, 2021, Front. Chem. 9, 747972).", "HSE06's band edges were sought on its k-mesh, at points where the ground state's bands lie at or near their edges, and where its own levels pointed to a narrower gap. So a place that symmetry doesn't fix is usually taken from those bands, and is only rough.", "The change that spin–orbit coupling makes to the gap is from HSE06 made self-consistent with it.", "Coordinates of k are in the reciprocal axes of the conventional cell."], "caution": "The crystal's structure or ground state is in some doubt; see the notes after the results.", "structure": {"cell": {"a": 3.478, "b": 4.606, "c": 5.568}, "sites": [["Co", "2a", 0, 0.2301, 0], ["P", "2a", 0, 0.0398, 0.3693], ["Se", "2a", 0, 0.4489, 0.6186]], "relaxed_in": "r²SCAN", "starting_structure": "a calculated one from the Alexandria database"}, "values": {"band_gap_eV": 0.63, "gap_type": "indirect", "valence_top_at": "near k = (0, 0.36, 0)", "conduction_bottom_at": "zone-boundary point k = (0.5, 0, 0.5)", "least_direct_gap_eV": 1.75, "least_direct_gap_at": "Γ", "band_gap_with_spin_orbit_eV": 0.59, "least_direct_gap_with_spin_orbit_eV": 1.75}, "ground_state": {"method": "r²SCAN", "program": "dft", "energy_above_hull_meV_per_atom": 23, "band_gap_eV": 0.0, "magnetic_order": "none"}, "notes_on_the_results": {"notes": ["The structure was relaxed as a metal's, since r²SCAN leaves it no gap.", "The remaining notes are on the crystal's structure and ground state.", "The crystal lies 23 meV per atom above another structure of this formula, one from the Materials Project in space group Pbca.", "The ground state's bands, in r²SCAN, touch or overlap only slightly, and that functional can close a real gap."]}, "run_times": {"this_property": ["HSE06 single point with band energies (6 atoms, 192 k-points, bands at 4 k-points): 22 s on 16 vCPUs (Intel Xeon).", "HSE06 single point (6 atoms, 192 k-points): 17 s on 16 vCPUs (Intel Xeon).", "r²SCAN+SOC single point with band energies (6 atoms, 280 k-points, with a search for the band edges over many further k-points): 14 s on 16 vCPUs (Intel Xeon).", "HSE06+SOC single point with band energies (6 atoms, 192 k-points, bands at 1 k-point): 3.3 min on 16 vCPUs (Intel Xeon).", "Together these used 67 vCPU-minutes."]}}